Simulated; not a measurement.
{"formula": "GeSi", "crystal": "ordered SiGe", "space_group": "F-43m", "property": "how much a point defect lowers the lattice thermal conductivity", "of": {"defect": "W on Si's site", "site": "4c (0.25, 0.25, 0.25)", "charge": 0, "unpaired_electrons": 2, "guest's_distance_from_that_site_in_r²SCAN_Å": 0.0, "masses_amu": {"W": 183.8, "Si": 28.1}, "1e20_per_cm3_as_percent_of_the_atoms": 0.21}, "series": ["Defects on Si's site in ordered SiGe, at a charge of 0, as scatterers of heat", "W on Si's site in ordered SiGe, at each charge, as a scatterer of heat", "W on Si's site in different crystals, at a charge of 0, as a scatterer of heat"], "method": {"programs": "VASP 6.6.1 for the forces, phono3py 4.13 for three-phonon scattering and the Boltzmann equation, FourPhonon 1.3 for four-phonon scattering, and our own scripts for the sum over the three lowest branches, isotope scattering (by Tamura's formula), relaxations, force constants and T-matrix", "steps": ["The defect's spin and starting structure were taken from a separate search of ours in VASP, among several structures. By that search's energies in r²SCAN, set against HSE06's band edges, this is its stable charge for Fermi levels from 0 to 1.05 eV above the valence-band top, in a gap of 1.09 eV.", "It was relaxed in r²SCAN in supercells of 64 and 216 sites, and from r²SCAN's structure in HSE06 and in PBEsol in 64, each at that method's own lattice constants, with its spin held. Since one k-point can distort a defect in the small supercell, r²SCAN relaxed it there with 4 symmetric ones, and the force that one alone then leaves was taken out of the other two methods' relaxations. Its distances and stretching constants are given for the large supercell in r²SCAN, and for the small one in the other two. ", "In each of those, force constants were calculated for the guest and its first neighbours, and for any far-moved or spin-bearing atoms and their neighbours, by moves of ±0.02 Å, with symmetry used for equivalent atoms. In r²SCAN's small supercell that was done for the nearest 17 atoms, out to about the second neighbours, and every method takes the outer ones' part from there. HSE06 and PBEsol take the change from the small supercell to the large one from r²SCAN. Further out, to about 11 Å, the change in the force constants comes from the defect's strain and the pure crystal's third-order constants.", "Each phonon's rate of scattering is the T-matrix's, which holds to all orders for one defect in an endless crystal (after Mingo and others, 2010). It's averaged over the defect's orientations, multiplied by the concentration, and added to the phonon's other rates. A rate that is given for a frequency is a weighted mean over the phonons within about 12% of it, each scaled to it as the fourth power (or within about 20% and as the square, for the pure crystal's). So near a sharp resonance it can be far from the rate at that very frequency. Mass and bonds interfere, so their separate parts don't add up to the whole. A resonance here is a frequency at which one scattering channel's phase shift rises through an odd multiple of π/2, where that channel scatters as strongly as it can. It may be sharp or very broad, and is counted only if the shift goes on by at least 0.1π before it falls back. The shifts are found with the crystal's spectrum smoothed over about 0.2% of its highest frequency, so a resonance that needs a sharper feature of that spectrum, such as a flat band's edge, isn't counted. In 200 tests on coarser grids of frequencies and wavevectors, 96% gave the same result within 3%. In the others the lowest resonance moved by up to 60%, or was found on only one grid.", "The pure crystal was relaxed in each method, at 0 K and with no thermal expansion. HSE06's was relaxed in r²SCAN with the hybrid's change in the forces and stress added, as found in a supercell of 64 atoms.", "Its harmonic force constants come from moving each atom by ±0.02 Å, in r²SCAN in a supercell of 216 atoms. HSE06's and PBEsol's are those, plus the method's own difference from r²SCAN in 64 atoms. Each supercell has one k-point, away from Γ, and a cutoff of 420 eV. The host's Ge has its d shell in the PAW core. The dipoles' long-range part has VASP's Born charges in PBEsol, and the electronic permittivity in r²SCAN from our DFT code.", "Its third- and fourth-order constants were fitted to the forces in small, randomly shaken supercells, in r²SCAN and in PBEsol. HSE06 has no fit of its own. It takes r²SCAN's, with the third order multiplied by 1.01, the ratio of the two methods' cubic forces in one shaken supercell.", "The conductivity is the lattice's alone, with three-phonon, four-phonon and natural isotope scattering, and is a mean over directions unless one is named. Relaxation times were summed over a mesh of 29,791 wavevectors, except in the three lowest branches, which our own script summed over 6,000 distinct ones that crowd towards Γ. There the three- and four-phonon rates are interpolated, with the three-phonon ones near Γ calculated on meshes two and four times as fine. For longer waves than were calculated, both are taken to fall as the square of the frequency. What the full solution of the Boltzmann equation adds to the relaxation times' result was taken from a mesh of 9,261 wavevectors, and the tunnelling between branches was added."], "known_error": "This method missed our pass mark against measurements at 300 K. For 11 impurities that give few free carriers, r²SCAN's added thermal resistivity is typically off by a factor of 1.6, either way, where the mark was 1.5. The worst three are off by 2.5 to 3, and the conductivity itself typically by 22%. Of 21 pairs of their samples that differ clearly, 15 are in the right order. A twelfth impurity gave no result. The change in the force constants is cut off beyond the nearest atoms, in every method alike. Against r²SCAN's own forces for a frozen sound wave, on ten dopants, that put the bonds' part of the scattering off by about 10% in the middle of the acoustic band, and by a typical factor of 1.5 (2.7 at worst) at the lowest frequencies tested, either way. Against published calculations of 12 defects, r²SCAN's added resistivity is within 40% for nine. For three shallow dopants it's about two to four times smaller than theirs, which we haven't explained."}, "results": {"r²SCAN": {"mean_conductivity_at_300_K_W_per_m_K": {"pure": 128, "1e17 per cm³": 126, "1e18 per cm³": 114, "1e19 per cm³": 80.7, "1e20 per cm³": 38.4, "1e21 per cm³": 14.4}, "defects_per_cm3_that_lower_it_by": {"a tenth": 9.2e+17, "half": 2.4e+19}, "with_1e20_defects_per_cm3": {"fall_at_300_K_percent": 70, "added_thermal_resistivity_at_300_K_m_K_per_kW": 18, "conductivity_at_300_K_with_part_of_the_scattering_W_per_m_K": {"the change of mass alone": 45.0, "the change of the bonds alone": 66.2}, "other_conductivities_W_per_m_K": {"at 200 K": {"pure": 194, "with_defects": 53.1}, "at 400 K": {"pure": 95.0, "with_defects": 31.4}, "at 600 K": {"pure": 61.1, "with_defects": 23.9}, "with boundaries that limit free paths to 20 nm, at 300 K": {"pure": 10.5, "with_defects": 7.39}, "with boundaries that limit free paths to 100 nm, at 300 K": {"pure": 29.5, "with_defects": 13.9}, "with boundaries that limit free paths to 1000 nm, at 300 K": {"pure": 73.1, "with_defects": 21.7}}, "below_which_half_of_the_heat_is_carried_by_relaxation_times_at_300_K": {"frequency_THz": {"pure": 2.1}, "free_path_nm": {"pure": 780}}, "mean_scattering_rates_of_phonons_at_300_K_per_ns": {"0.5 THz": {"by_the_defects": 0.063, "by_their_mass_alone": 0.048, "by_their_bonds_alone": 0.014, "in_the_pure_crystal": 0.74}, "1 THz": {"by_the_defects": 1.4, "by_their_mass_alone": 1.0, "by_their_bonds_alone": 0.25, "in_the_pure_crystal": 1.9}, "1.5 THz": {"by_the_defects": 17, "by_their_mass_alone": 11, "by_their_bonds_alone": 1.5, "in_the_pure_crystal": 2.6}, "2 THz": {"by_the_defects": 270, "by_their_mass_alone": 140, "by_their_bonds_alone": 7.1, "in_the_pure_crystal": 4.0}, "3 THz": {"by_the_defects": 110, "by_their_mass_alone": 56, "by_their_bonds_alone": 80, "in_the_pure_crystal": 22}, "4 THz": {"by_the_defects": 74, "by_their_mass_alone": 37, "by_their_bonds_alone": 53, "in_the_pure_crystal": 33}}}, "lowest_resonance": {"frequency_THz": 2.0}, "the_guest's_neighbours": [{"to": "4 Ge", "distance_Å": 2.48, "stretching_constant_eV_per_Å2": 10.0}], "Si's_neighbours_in_the_pure_crystal": [{"to": "4 Ge", "distance_Å": 2.4, "stretching_constant_eV_per_Å2": 7.3}], "principal_stiffnesses_against_moving_that_atom_alone_eV_per_Å2": {"W": [16.2, 16.2, 16.2], "Si in the pure crystal": [13.1, 13.1, 13.1]}}, "HSE06": {"mean_conductivity_at_300_K_W_per_m_K": {"pure": 133, "1e17 per cm³": 131, "1e18 per cm³": 119, "1e19 per cm³": 84.1, "1e20 per cm³": 40.3, "1e21 per cm³": 15.2}, "defects_per_cm3_that_lower_it_by": {"a tenth": 8.6e+17, "half": 2.4e+19}, "with_1e20_defects_per_cm3": {"fall_at_300_K_percent": 70, "added_thermal_resistivity_at_300_K_m_K_per_kW": 17, "conductivity_at_300_K_with_part_of_the_scattering_W_per_m_K": {"the change of mass alone": 47.8, "the change of the bonds alone": 66.3}, "other_conductivities_W_per_m_K": {"at 200 K": {"pure": 203, "with_defects": 56.1}, "at 400 K": {"pure": 99.5, "with_defects": 32.9}, "at 600 K": {"pure": 64.4, "with_defects": 25.0}, "with boundaries that limit free paths to 20 nm, at 300 K": {"pure": 10.7, "with_defects": 7.56}, "with boundaries that limit free paths to 100 nm, at 300 K": {"pure": 30.5, "with_defects": 14.3}, "with boundaries that limit free paths to 1000 nm, at 300 K": {"pure": 75.5, "with_defects": 22.2}}, "below_which_half_of_the_heat_is_carried_by_relaxation_times_at_300_K": {"frequency_THz": {"pure": 2.2}, "free_path_nm": {"pure": 810}}, "mean_scattering_rates_of_phonons_at_300_K_per_ns": {"0.5 THz": {"by_the_defects": 0.064, "by_their_mass_alone": 0.047, "by_their_bonds_alone": 0.016, "in_the_pure_crystal": 0.68}, "1 THz": {"by_the_defects": 1.4, "by_their_mass_alone": 1.0, "by_their_bonds_alone": 0.28, "in_the_pure_crystal": 1.9}, "1.5 THz": {"by_the_defects": 19, "by_their_mass_alone": 10, "by_their_bonds_alone": 1.7, "in_the_pure_crystal": 2.6}, "2 THz": {"by_the_defects": 300, "by_their_mass_alone": 140, "by_their_bonds_alone": 8.1, "in_the_pure_crystal": 3.8}, "3 THz": {"by_the_defects": 110, "by_their_mass_alone": 56, "by_their_bonds_alone": 97, "in_the_pure_crystal": 22}, "4 THz": {"by_the_defects": 76, "by_their_mass_alone": 37, "by_their_bonds_alone": 57, "in_the_pure_crystal": 30}}}, "lowest_resonance": {"frequency_THz": 2.0}, "the_guest's_neighbours": [{"to": "4 Ge", "distance_Å": 2.48, "stretching_constant_eV_per_Å2": 10.3}], "Si's_neighbours_in_the_pure_crystal": [{"to": "4 Ge", "distance_Å": 2.4, "stretching_constant_eV_per_Å2": 7.7}], "principal_stiffnesses_against_moving_that_atom_alone_eV_per_Å2": {"W": [16.0, 16.0, 16.0], "Si in the pure crystal": [13.5, 13.5, 13.5]}}, "PBEsol": {"mean_conductivity_at_300_K_W_per_m_K": {"pure": 107, "1e17 per cm³": 105, "1e18 per cm³": 95.4, "1e19 per cm³": 69.2, "1e20 per cm³": 34.6, "1e21 per cm³": 13.2}, "defects_per_cm3_that_lower_it_by": {"a tenth": 8.6e+17, "half": 2.7e+19}, "with_1e20_defects_per_cm3": {"fall_at_300_K_percent": 68, "added_thermal_resistivity_at_300_K_m_K_per_kW": 20, "conductivity_at_300_K_with_part_of_the_scattering_W_per_m_K": {"the change of mass alone": 42.1, "the change of the bonds alone": 52.5}, "other_conductivities_W_per_m_K": {"at 200 K": {"pure": 168, "with_defects": 48.1}, "at 400 K": {"pure": 77.5, "with_defects": 28.0}, "at 600 K": {"pure": 48.1, "with_defects": 20.8}, "with boundaries that limit free paths to 20 nm, at 300 K": {"pure": 9.7, "with_defects": 6.75}, "with boundaries that limit free paths to 100 nm, at 300 K": {"pure": 26.1, "with_defects": 12.4}, "with boundaries that limit free paths to 1000 nm, at 300 K": {"pure": 61.0, "with_defects": 19.2}}, "below_which_half_of_the_heat_is_carried_by_relaxation_times_at_300_K": {"frequency_THz": {"pure": 1.9}, "free_path_nm": {"pure": 840}}, "mean_scattering_rates_of_phonons_at_300_K_per_ns": {"0.5 THz": {"by_the_defects": 0.09, "by_their_mass_alone": 0.06, "by_their_bonds_alone": 0.027, "in_the_pure_crystal": 0.9}, "1 THz": {"by_the_defects": 2.2, "by_their_mass_alone": 1.4, "by_their_bonds_alone": 0.49, "in_the_pure_crystal": 2.1}, "1.5 THz": {"by_the_defects": 55, "by_their_mass_alone": 20, "by_their_bonds_alone": 3.4, "in_the_pure_crystal": 2.7}, "2 THz": {"by_the_defects": 130, "by_their_mass_alone": 180, "by_their_bonds_alone": 33, "in_the_pure_crystal": 7.5}, "3 THz": {"by_the_defects": 89, "by_their_mass_alone": 32, "by_their_bonds_alone": 84, "in_the_pure_crystal": 34}, "4 THz": {"by_the_defects": 75, "by_their_mass_alone": 33, "by_their_bonds_alone": 65, "in_the_pure_crystal": 35}}}, "lowest_resonance": {"frequency_THz": 1.8}, "the_guest's_neighbours": [{"to": "4 Ge", "distance_Å": 2.46, "stretching_constant_eV_per_Å2": 10.2}], "Si's_neighbours_in_the_pure_crystal": [{"to": "4 Ge", "distance_Å": 2.41, "stretching_constant_eV_per_Å2": 7.2}], "principal_stiffnesses_against_moving_that_atom_alone_eV_per_Å2": {"W": [15.8, 15.8, 15.8], "Si in the pure crystal": [12.3, 12.3, 12.3]}}}, "agreement": "At 300 K, 1e20 of these defects per cm³ lower the mean conductivity by 70% in r²SCAN, 70% in HSE06 and 68% in PBEsol. So the methods agree closely on the added resistivity, whose largest value is 1.13 times the smallest. Beside that of the Si that it replaces, the guest's mean stiffness is 24% higher in r²SCAN, 19% higher in HSE06 and 29% higher in PBEsol. In r²SCAN and HSE06 the change of mass alone scatters more than that of the bonds; in PBEsol the changes of mass and of the bonds scatter about equally. The lowest resonance is at 2.0 THz in r²SCAN, 2.0 THz in HSE06 and 1.8 THz in PBEsol.", "structure": {"host": {"cell_in_Å": {"r²SCAN": {"a": 5.553}, "HSE06": {"a": 5.546}, "PBEsol": {"a": 5.56}}, "sites_in_r²SCAN": [["Ge", "4a", 0.0, 0.0, 0.0], ["Si", "4c", 0.25, 0.25, 0.25]], "starting_structure": "a calculated one from the Materials Project"}, "the_guest's_place_in_r²SCAN_as_fractions_of_the_cell": [0.25, 0.25, 0.25], "nearby_atoms_in_r²SCAN_in_Å_from_the_guest_with_x_along_a_and_y_in_the_plane_of_a_and_b": [["W", 0.0, 0.0, 0.0], ["Ge", -1.43, -1.43, -1.43], ["Ge", 1.43, 1.43, -1.43], ["Ge", 1.43, -1.43, 1.43], ["Ge", -1.43, 1.43, 1.43], ["Si", 2.8, 2.8, 0.0], ["Si", -2.8, -2.8, 0.0], ["Si", -2.8, 0.0, -2.8], ["Si", 0.0, 2.8, -2.8], ["Si", 2.8, 0.0, 2.8], ["Si", 0.0, -2.8, 2.8], ["Si", 2.8, -2.8, 0.0], ["Si", 0.0, -2.8, -2.8], ["Si", 2.8, 0.0, -2.8], ["Si", -2.8, 2.8, 0.0], ["Si", -2.8, 0.0, 2.8], ["Si", 0.0, 2.8, 2.8]]}, "notes": {"on all the methods": ["These values are for this defect alone, spread at random, with no clusters or precipitates. The higher concentrations may be far more than the crystal can dissolve.", "Scattering by the defect's spin, or by its hopping between equivalent distortions, is left out.", "Spin–orbit coupling is left out.", "In r²SCAN, the added resistivity at 1e20 per cm³ changes by 1.6% without the finest mesh of wavevectors, by relaxation times, and by under 0.1% if the second neighbours' own force constants come from the strain alone.", "In the small supercell, one k-point leaves a force of up to 0.12 eV/Å in r²SCAN on the structure that was relaxed with several. So the defect feels its periodic images strongly there, and the other methods' differences from r²SCAN are less sure.", "The real material's atoms are disordered, which scatters phonons strongly. This ordered model conducts much better, so a defect lowers its conductivity by a larger share.", "The pure crystal's own force constants and scattering rates were calculated once beforehand, in 105 core-hours, which the runs below leave out."], "on r²SCAN": ["Left free, it lost some of the symmetry of r²SCAN's structure in the small supercell, but gained under 1 meV by that. The single k-point lacks that symmetry too and is the likely cause, so it was relaxed again with the symmetry held, and that is the structure used."]}, "run_times": ["r²SCAN relaxation in VASP, 3 runs (64 to 216 atoms): 357 to 1,221 s each on 32 vCPUs (AMD EPYC).", "r²SCAN relaxation in VASP (64 atoms): 82 s on 16 vCPUs (AMD EPYC).", "r²SCAN force constants in VASP (64 atoms): 751 s on 16 vCPUs (AMD EPYC).", "the change in the force constants, and the supercell's stability, 4 runs: 1 to 2 s each on 4 vCPUs (AMD EPYC, Intel Xeon).", "r²SCAN force constants in VASP, 2 runs (216 atoms): 2,014 to 3,684 s each on 32 vCPUs (AMD EPYC, Intel Xeon).", "the change in the force constants, matched between the supercells, 3 runs: 1 to 2 s each on 4 vCPUs (Intel Xeon).", "the T-matrix, and the Boltzmann equation in phono3py, 3 runs: 367 to 427 s each on 16 vCPUs (AMD EPYC).", "the scattering's phase shifts, for any resonances, 3 runs: 73 to 97 s each on 16 vCPUs (AMD EPYC, Intel Xeon).", "HSE06 relaxation in VASP (64 atoms): 446 s on 16 vCPUs (AMD EPYC).", "HSE06 single point, with the orbitals' phases, in VASP (64 atoms): 375 s on 16 vCPUs (Intel Xeon).", "HSE06 force constants in VASP, 2 runs (64 atoms): 1,382 to 1,548 s each on 16 vCPUs (AMD EPYC).", "PBEsol relaxation in VASP (64 atoms): 132 s on 16 vCPUs (AMD EPYC).", "PBEsol force constants in VASP (64 atoms): 271 s on 16 vCPUs (AMD EPYC)."]}